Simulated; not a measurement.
{"formula": "C13H7F4N", "space_group": "P2_1", "property": "band gap", "method": {"name": "HSE06, without phonons or spin–orbit coupling, but for the values that name the coupling", "program": "dft", "known_error": ""}, "notes": ["Coordinates of k are in the reciprocal axes of the conventional cell."], "values": {"band_gap_eV": 3.04, "gap_type": "indirect", "valence_top_at": "zone-boundary point k = (0, 0, 0.5)", "conduction_bottom_at": "zone-boundary point k = (0, 0.5, 0.5)", "least_direct_gap_eV": 3.57, "least_direct_gap_at": "zone-boundary point k = (0, 0, 0.5)", "band_gap_with_spin_orbit_eV": 3.04}, "structure": {"cell": {"a": 10.88, "b": 3.61, "c": 12.903, "beta": 98.45}, "sites": [["C", "2a", 0.122, 0.0098, 0.131], ["C", "2a", 0.1317, 0.504, 0.646], ["C", "2a", 0.1412, 0.9396, 0.0292], ["C", "2a", 0.1551, 0.4248, 0.546], ["C", "2a", 0.2154, 0.9374, 0.2147], ["C", "2a", 0.2216, 0.6499, 0.724], ["C", "2a", 0.2531, 0.7854, 0.0076], ["C", "2a", 0.2732, 0.5, 0.5237], ["C", "2a", 0.274, 0.6865, 0.9024], ["C", "2a", 0.3268, 0.7946, 0.1939], ["C", "2a", 0.3384, 0.7262, 0.6957], ["C", "2a", 0.3454, 0.717, 0.0923], ["C", "2a", 0.3654, 0.6535, 0.596], ["H", "2a", 0.0341, 0.1204, 0.1472], ["H", "2a", 0.0702, 0.0019, 0.9637], ["H", "2a", 0.0849, 0.3027, 0.488], ["H", "2a", 0.2031, 0.9909, 0.295], ["H", "2a", 0.3646, 0.5658, 0.8951], ["H", "2a", 0.4081, 0.8562, 0.7525], ["H", "2a", 0.456, 0.715, 0.575], ["N", "2a", 0.1901, 0.7299, 0.8225], ["F", "2a", 0.0179, 0.427, 0.6694], ["F", "2a", 0.2985, 0.4178, 0.4271], ["F", "2a", 0.4194, 0.7215, 0.2719], ["F", "2a", 0.4551, 0.568, 0.0777]], "relaxed_in": "r²SCAN+rVV10", "starting_structure": "a measured one from the Crystallography Open Database"}, "ground_state": {"method": "r²SCAN+rVV10", "program": "dft", "energy_above_hull_meV_per_atom": 361, "band_gap_eV": 2.3, "magnetic_order": "none"}, "notes_on_the_results": {"notes": ["Spin–orbit coupling doesn't change the gap in r²SCAN on this structure, and so is taken not to change HSE06's."]}, "run_times": {"this_property": ["HSE06 single point with band energies (50 atoms, 24 k-points, bands at 7 k-points): 66 s on 32 vCPUs (Intel Xeon).", "r²SCAN single point, 2 runs (50 atoms): 9 s (20 k-points) and 21 s (84 k-points) on 16 vCPUs (Intel Xeon).", "r²SCAN single point with band energies, 3 runs (50 atoms, 20 k-points): from 9 s (bands at 10 k-points) to 40 s (bands at 60 k-points) on 16 vCPUs, summing to 69 s.", "r²SCAN+SOC single point with band energies (50 atoms, 20 k-points, with a search for the band edges over many further k-points): 6.9 min on 16 vCPUs (Intel Xeon).", "Together these used 2.9 vCPU-hours.", "Of these, the runs added for a study of the band edges with spin–orbit coupling (methods run: r²SCAN, r²SCAN+SOC) used 2.3 vCPU-hours.", "A calculation may also rest on runs that weren't added for it."]}}